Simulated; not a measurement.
{"reaction": "[Mn(C₂H₇NO)(H₂O)₄]²⁺ ⇌ [Mn(C₂H₇NO)(OH)(H₂O)₃]⁺ + H⁺", "what": "Loss of a proton from Mn(II) with 1 × ethanolamine, at a net charge of +2", "ligand": {"name": "ethanolamine", "as_a_neutral_molecule": "C₂H₇NO", "SMILES_without_its_movable_protons,_and_with_its_donors_numbered": "[NH2:1]CC[O-:2]"}, "about": "An equilibrium in water at 25 °C and infinite dilution, of the sort that decides what wet etches, cleans and polishes dissolve and keep in solution. A complex here has one central atom, and is given in its lowest form found, with whatever number of bound waters that has. Ions and ligands are crossed to fill series, so many of these species would really precipitate, polymerise or react further, or form too slowly to be seen, and none of that is considered.", "series": ["Loss of a proton from M(II) with 1 × ethanolamine, at a net charge of +2", "Loss of a proton from Mn(II) with 1 × L, at a net charge of +2", "Loss of a proton from Mn(II) with n × ethanolamine, at a net charge of +2", "Loss of a proton from Mn(II) with 1 × ethanolamine, at a net charge of q"], "method": {"solvent": "There are two models of the water, both inside a continuum. The fuller one gives each solute 12 explicit outer waters, beyond any that are bound to its centre. The other has no outer waters. The continuum has no hydrogen bonds, and hydrates small or highly charged ions too weakly, so without outer waters a reaction that neutralises charge is often too favourable by many powers of ten.", "structures": "The learned potential OrbMol-v2, with a cheap continuum and corrections from DFT, searched the number of bound waters, the donors, the protons' places, the shape and the conformation. The lowest forms were then relaxed in B3LYP-D4 by PySCF, in C-PCM water with SMD's radii, with def2-SVP on H to F, def2-TZVP on heavier atoms (less the main groups' f functions), and diffuse functions on N, chalcogens and halogens. They were ranked by their free energy in ωB97M-V, the main method, less 8 kJ/mol for each bound water, which is our estimate of its gain from outer waters. The lowest was given outer waters, as were any close second and any likely form with one or two more bound waters, which may last only among outer ones. The lowest of those was then taken, by that method and the potential's vibrations, or by DFT's own where those were in doubt. It's used in every method. The model with no outer waters uses the form from which that cluster was begun, which needn't be its own lowest. Except under its clusters, a species is described below as it is with no outer waters.", "outer_waters": "The learned potential searched about 250 arrangements of the outer waters on that form, and B3LYP-D4 relaxed the whole of the likeliest cluster in which the solute keeps its protons and ligands. Its vibrations are from one-sided differences of DFT's forces, less the potential's estimate of their anharmonic error. A solute X has the chemical potential of X(H₂O)₁₂, less that of (H₂O)₁₂ at a twelfth of the liquid's concentration. One minimum so stands for the liquid's many arrangements. Bound waters may come off as it relaxes, which leaves more than 12 outer ones, and those further ones are subtracted at water's own chemical potential. The solute's conformation isn't searched again among the waters, so it may keep an inner hydrogen bond that they would really open. A free ligand, or an ion with only water's ligands, usually has the mean of two or three independent searches. Any CCSD(T) value with outer waters is ωB97M-V's, plus what CCSD(T) changes in the reaction without them, in which each proton is for this counted as H₃O⁺ less H₂O. There is none if a species has another form among the waters.", "free_energies": "All methods share the terms for nuclear motion: a rigid rotor with B3LYP-D4's unscaled harmonic vibrations, from differences of its forces, with Grimme's free-rotor entropy for modes under about 100 cm⁻¹. Small imaginary wavenumbers, which waters' nearly free turns often give, count as real. The terms include the spin's multiplicity and the symmetry number, which for a complex and its clusters is that of its donors on the nearest ideal polyhedron, halved if it's chiral and its ligand isn't. A linear complex has the whole molecule's, if that is larger. Other forms, conformers and orbital degeneracy aren't counted. Solutes are at 1 mol/L, and water is the pure liquid.", "energies": "Final energies are single points by PySCF, in the def2-TZVPD basis with density fitting, in SMD's continuum of water at 25 °C, with SMD18's radii for Br and I and at least 2 Å for each metal. Elements past Kr have def2's scalar-relativistic core potentials, and there is no other relativity, no spin–orbit coupling and no counterpoise correction. The second continuum is C-PCM, with 1.2 times the van der Waals radii (1.32 Å for H, and at least 2.4 Å for metals) and no surface tensions. The values in a vacuum are on the same structures. There most ions with two or more negative charges don't bind their last electrons, which only the basis holds in. Open shells are unrestricted. Several fillings of the centre's open shell were tried where its levels lie close.", "water": "With outer waters, a water molecule's chemical potential is the step from (H₂O)₁₂ to (H₂O)₁₃, by the means of about 16 searches of each. Without them, it's that of one molecule in the continuum, at 55.34 mol/L.", "protons": "With outer waters, the proton's chemical potential is calculated, as the step from (H₂O)₁₂ to H⁺(H₂O)₁₂. Without them it isn't calculated: its hydration free energy is −1112.5 kJ/mol, which Tissandier and colleagues derived from measurements (as given by Kelly, Cramer and Truhlar, J. Phys. Chem. B 111, 408).", "properties": "Charges, spins and Wiberg's bond orders are of ωB97M-V's orbitals in SMD, in intrinsic atomic orbitals that are built on the free atoms' Hartree–Fock orbitals. The frontier levels are that calculation's too, where the lowest empty one is often a diffuse state, and the dipole is about the centre of mass.", "tests": "Of 464 species that were searched again with twice the starts, 13 came out over 14 kJ/mol lower with outer waters, which is 2.5 powers of ten in a constant, and 13 as much higher. The largest fall was 25 kJ/mol. Of 925 searches of outer waters on ions that had several, 1 ended over 25 kJ/mol above their middle one, or the lower of two. Such a stray is left out, but wouldn't be noticed in a complex with a ligand, which nearly always has only one. In 189 reactions with no outer waters, ωB97M-V/def2-QZVPPD was 2.9 kJ/mol from the main method on average (4.2% of their free energies' mean size). In 189 reactions with no outer waters, ωB97M-V by Psi4 was 0.9 kJ/mol from the main method on average (1.3% of their free energies' mean size).", "runs": "The runs below include those on rival forms, whose warnings needn't apply to the forms that are used."}, "doubts": ["Some of these results are doubtful; see the notes after them."], "results": [{"model": "with 12 outer waters", "equation": "[Mn(C₂H₇NO)(H₂O)₄]²⁺ ⇌ [Mn(C₂H₇NO)(OH)(H₂O)₃]⁺ + H⁺", "known_error": "Against 183 pKa values of complexes and oxoacids that were measured, or follow from measured constants, ωB97M-V's values with 12 outer waters were 1.6 powers of ten off on average (26% of their mean size), with a mean error of −0.3. The other methods' average misses were: PBE0-D3(BJ) 2.2, r²SCAN-D4 2.6, CCSD(T) 2.1 (on 81). Between like-charged cases that differ only in the ion or the ligand, the 1548 changes were off by 55% of their measured mean size, and 90% of the 1221 of a power of ten or more had the right sign. Within one oxidation state, the 563 changes were off by 80% of their measured mean size, and 85% of the 362 of a power of ten or more had the right sign. The check of ωB97M-V, whose marks were 2 powers of ten, 50% and 85%, was missed. For the 27 with this case's charges, the mean error was −0.4, with a standard deviation of 1.6. For the 6 with this ion, the mean error was −0.4, with a standard deviation of 2.2. Too few have this ligand to give an error for those.", "scatter": "Independent searches of one solute's outer waters scatter by about 6 kJ/mol, which here is a standard deviation of about 1.4 in the value.", "pKa": {"ωB97M-V": 7.7, "PBE0-D3(BJ)": 6.3, "r²SCAN-D4": 5.3}, "agreement": "The 3 methods agree in sign, and span 2.4, or 31% of ωB97M-V's value. They share the structures and the model of the water, whose errors aren't in that spread."}, {"model": "with no outer waters", "equation": "[Mn(C₂H₇NO)(H₂O)₄]²⁺ ⇌ [Mn(C₂H₇NO)(OH)(H₂O)₃]⁺ + H⁺", "known_error": "Against 184 pKa values of complexes and oxoacids that were measured, or follow from measured constants, ωB97M-V's values with no outer waters were 3.7 powers of ten off on average (61% of their mean size), with a mean error of −1.6. The other methods' average misses were: PBE0-D3(BJ) 3.7, r²SCAN-D4 3.6, LC-ωPBE-D3(BJ) 3.8, CCSD(T) 4.3 (on 98). Between like-charged cases that differ only in the ion or the ligand, the 1583 changes were off by 91% of their measured mean size, and 87% of the 1256 of a power of ten or more had the right sign. Within one oxidation state, the 564 changes were off by 118% of their measured mean size, and 85% of the 363 of a power of ten or more had the right sign. The check of ωB97M-V, whose marks were 2 powers of ten, 50% and 85%, was missed. For the 27 with this case's charges, the mean error was −3.1, with a standard deviation of 2.6. For the 6 with this ion, the mean error was −0.8, with a standard deviation of 2.0. Too few have this ligand to give an error for those.", "pKa": {"ωB97M-V": 9.4, "PBE0-D3(BJ)": 12.1, "r²SCAN-D4": 10.4, "LC-ωPBE-D3(BJ)": 12.2}, "agreement": "The 4 methods agree in sign, and span 2.8, or 30% of ωB97M-V's value. They share the structures and the model of the water, whose errors aren't in that spread.", "in_another_continuum": {"ωB97M-V in C-PCM": 9.1}}], "free_energy's_parts_kJ_per_mol": {"ωB97M-V energy in a vacuum": 737.3, "ωB97M-V SMD solvation": 481.0, "the protons' cited hydration": -1112.5, "B3LYP-D4 nuclear motion, with spin and symmetry": -52.3, "total with no outer waters": 53.5, "ωB97M-V change to the model with outer waters": -9.5, "total with 12 outer waters": 44.0}, "species": [{"species": "[Mn(C₂H₇NO)(H₂O)₄]²⁺", "spin": "sextet", "spins_tried": ["sextet"], "ωB97M-V_⟨S²⟩": 8.752, "coordination_number": 6, "shape": "octahedral", "opposite_each_other": ["H₂O and H₂O", "H₂O and alcohol OH of C₂H₇NO", "H₂O and amine N of C₂H₇NO"], "bonds_to_the_centre": [{"donor": "amine N of C₂H₇NO", "B3LYP-D4_lengths_Å": [2.236], "ωB97M-V_bond_orders": [0.2]}, {"donor": "alcohol OH of C₂H₇NO", "B3LYP-D4_lengths_Å": [2.249], "ωB97M-V_bond_orders": [0.14]}, {"donor": "H₂O", "B3LYP-D4_lengths_Å": [2.21, 2.213, 2.229, 2.232], "ωB97M-V_bond_orders": [0.15, 0.15, 0.14, 0.14]}], "ωB97M-V_charges_e": {"Mn": 1.46, "C₂H₇NO": 0.2, "H₂O, on average": 0.09}, "ωB97M-V_spin_on_the_centre": 4.81, "the_ligands'_movable_protons_are_on": {"alcohol O, bound to the centre": 1}, "most_positive_proton": {"on": "O", "ωB97M-V_charge_e": 0.436, "B3LYP-D4_bond_length_Å": 0.971}, "ωB97M-V_levels_eV": {"highest filled": -9.288, "lowest empty": 0.385}, "ωB97M-V_dipole_D": 5.66, "ωB97M-V_SMD_solvation_energy_kJ_per_mol": -834.3, "B3LYP-D4_zero_point_energy_kJ_per_mol": 515.2, "symmetry_number": 1, "searched": {"relaxations by the learned potential": 528, "constitutions ranked by DFT": 59, "forms that DFT began to relax": 11}, "other_forms": [{"form": "[Mn(C₂H₇NO)(H₂O)₅]²⁺", "spin": "sextet", "shape": "octahedral", "donors": {"amine N of C₂H₇NO": 1, "H₂O": 5}, "the_ligands'_movable_protons_are_on": {"alcohol O": 1}, "free_energy_above_it_with_no_outer_waters_kJ_per_mol": {"ωB97M-V": 16.6, "PBE0-D3(BJ)": 14.4, "r²SCAN-D4": 12.9, "LC-ωPBE-D3(BJ)": 20.6}}, {"form": "[Mn(C₂H₇NO)(H₂O)₃]²⁺", "spin": "sextet", "shape": "trigonal bipyramidal", "donors": {"amine N of C₂H₇NO": 1, "alcohol OH of C₂H₇NO": 1, "H₂O": 3}, "the_ligands'_movable_protons_are_on": {"alcohol O, bound to the centre": 1}, "free_energy_above_it_with_no_outer_waters_kJ_per_mol": {"ωB97M-V": 15.7, "PBE0-D3(BJ)": 11.6, "r²SCAN-D4": 15.9, "LC-ωPBE-D3(BJ)": 10.1}}], "B3LYP-D4_harmonic_wavenumbers_cm⁻¹": "46 51 55 59 87 96 99 100 108 111 120 130 133 199 217 233 274 287 297 301 327 329 335 340 356 402 479 484 488 492 501 584 866 888 990 1014 1060 1087 1175 1218 1287 1322 1391 1440 1454 1471 1574 1575 1576 1579 1584 3047 3056 3109 3119 3475 3547 3752 3752 3754 3755 3780 3826 3830 3830 3831", "B3LYP-D4_atoms_Å": "Mn 0.000 0.000 0.000; N -0.879 1.047 1.769; C 0.194 1.784 2.473; C 1.422 0.906 2.608; O 1.787 0.469 1.282; H -1.630 1.690 1.506; H -1.303 0.361 2.400; H -0.119 2.121 3.474; H 0.440 2.675 1.877; H 1.208 0.025 3.235; H 2.252 1.472 3.057; O 1.238 -0.947 -1.571; O 0.231 1.920 -1.109; O -1.887 -0.347 -1.097; O -0.170 -2.012 0.950; H -0.033 1.935 -2.043; H 0.612 -2.330 1.431; H -2.689 -0.492 -0.570; H 1.722 -1.756 -1.338; H 2.510 -0.176 1.328; H -1.892 -1.044 -1.772; H 1.107 2.339 -1.082; H 1.879 -0.384 -2.036; H -0.445 -2.753 0.387", "forms_compared_with_outer_waters": {"about": "Each is from its own search, and as DFT left it. Their free energies are by ωB97M-V and the learned potential's vibrations, and are unsure by about 10 kJ/mol. ", "forms": [{"form": "[Mn(C₂H₇NO)(H₂O)₄]²⁺", "spin": "sextet", "shape": "octahedral", "donors": {"amine N of C₂H₇NO": 1, "alcohol OH of C₂H₇NO": 1, "H₂O": 4}, "the_ligands'_movable_protons_are_on": {"alcohol O, bound to the centre": 1}, "free_energy_kJ_per_mol": 0}, {"form": "[Mn(C₂H₇NO)(H₂O)₅]²⁺", "spin": "sextet", "shape": "octahedral", "donors": {"amine N of C₂H₇NO": 1, "H₂O": 5}, "the_ligands'_movable_protons_are_on": {"alcohol O": 1}, "free_energy_kJ_per_mol": 16}]}, "its_clusters_with_outer_waters": [{"hydrogen_bonds_given_to_the_outer_waters": 9, "hydrogen_bonds_taken_from_them": 4, "ωB97M-V_charge_on_them_e": 0.43, "B3LYP-D4_bonds_to_the_centre_Å": {"amine N of C₂H₇NO": [2.25], "alcohol OH of C₂H₇NO": [2.292], "H₂O": [2.207, 2.223, 2.226, 2.254]}, "ωB97M-V_chemical_potential_less_that_with_no_outer_waters_kJ_per_mol": -17.3}], "the_first_cluster's_B3LYP-D4_atoms_Å": "Mn 0.000 0.000 0.000; N -1.244 1.239 1.407; C -0.440 2.389 1.871; C 0.960 1.936 2.240; O 1.543 1.295 1.093; H -2.102 1.572 0.961; H -1.538 0.673 2.207; H -0.896 2.893 2.739; H -0.385 3.118 1.049; H 0.930 1.220 3.078; H 1.572 2.801 2.539; O 1.580 -0.891 -1.257; O -0.285 1.607 -1.555; O -1.674 -1.129 -0.937; O 0.205 -1.542 1.587; H -0.230 1.252 -2.482; H 0.917 -2.224 1.580; H -2.500 -0.605 -1.141; H 2.302 -1.390 -0.794; H 2.378 0.806 1.357; H -1.352 -1.524 -1.780; H 0.467 2.239 -1.480; H 2.038 -0.249 -1.857; H -0.622 -2.073 1.604; O -0.184 -2.012 -3.041; H -0.061 -2.900 -3.408; H 0.583 -1.843 -2.444; O 1.875 -3.755 1.511; H 1.165 -4.320 1.103; H 2.120 -4.180 2.346; O 0.144 0.593 -4.044; H -0.021 -0.360 -3.879; H 1.103 0.702 -3.874; O 2.088 2.882 -1.055; H 2.332 3.800 -0.871; H 2.018 2.421 -0.183; O -2.755 2.747 -1.098; H -2.994 3.364 -1.826; H -1.842 2.437 -1.300; O 2.696 0.967 -2.909; H 2.644 1.756 -2.318; H 3.622 0.893 -3.185; O -0.220 -5.075 0.428; H -0.932 -4.404 0.558; H -0.163 -5.204 -0.532; O -3.522 4.476 -3.147; H -3.114 5.354 -3.082; H -3.256 4.151 -4.022; O -2.013 -3.053 0.953; H -2.911 -3.155 1.301; H -2.067 -2.402 0.210; O 3.513 -2.187 0.105; H 3.014 -2.886 0.599; H 4.240 -2.632 -0.356; O 3.715 -0.040 1.785; H 3.763 -0.818 1.177; H 4.531 0.459 1.631; O -3.890 0.310 -1.307; H -3.554 1.247 -1.270; H -4.293 0.216 -2.183"}, {"species": "[Mn(C₂H₇NO)(OH)(H₂O)₃]⁺", "spin": "sextet", "spins_tried": ["sextet"], "ωB97M-V_⟨S²⟩": 8.753, "coordination_number": 6, "shape": "octahedral", "opposite_each_other": ["H₂O and H₂O", "H₂O and alcohol OH of C₂H₇NO", "OH and amine N of C₂H₇NO"], "bonds_to_the_centre": [{"donor": "amine N of C₂H₇NO", "B3LYP-D4_lengths_Å": [2.27], "ωB97M-V_bond_orders": [0.17]}, {"donor": "alcohol OH of C₂H₇NO", "B3LYP-D4_lengths_Å": [2.313], "ωB97M-V_bond_orders": [0.12]}, {"donor": "OH", "B3LYP-D4_lengths_Å": [2.013], "ωB97M-V_bond_orders": [0.33]}, {"donor": "H₂O", "B3LYP-D4_lengths_Å": [2.284, 2.298, 2.308], "ωB97M-V_bond_orders": [0.13, 0.12, 0.12]}], "ωB97M-V_charges_e": {"Mn": 1.42, "C₂H₇NO": 0.18, "H₂O, on average": 0.07, "OH": -0.8}, "ωB97M-V_spin_on_the_centre": 4.79, "the_ligands'_movable_protons_are_on": {"alcohol O, bound to the centre": 1}, "most_positive_proton": {"on": "O", "ωB97M-V_charge_e": 0.429, "B3LYP-D4_bond_length_Å": 0.971}, "ωB97M-V_levels_eV": {"highest filled": -8.333, "lowest empty": 0.538}, "ωB97M-V_dipole_D": 11.75, "ωB97M-V_SMD_solvation_energy_kJ_per_mol": -353.3, "B3LYP-D4_zero_point_energy_kJ_per_mol": 480.9, "symmetry_number": 1, "searched": {"relaxations by the learned potential": 176, "constitutions ranked by DFT": 25, "forms that DFT began to relax": 9}, "other_forms": [{"form": "[Mn(C₂H₇NO)(OH)(H₂O)₄]⁺", "spin": "sextet", "shape": "octahedral", "donors": {"amine N of C₂H₇NO": 1, "H₂O": 4, "OH": 1}, "the_ligands'_movable_protons_are_on": {"alcohol O": 1}, "free_energy_above_it_with_no_outer_waters_kJ_per_mol": {"ωB97M-V": 3.2, "PBE0-D3(BJ)": -1.2, "r²SCAN-D4": -4.1, "LC-ωPBE-D3(BJ)": 6.1}}, {"form": "[Mn(C₂H₇NO)(OH)(H₂O)₂]⁺", "spin": "sextet", "shape": "trigonal bipyramidal", "donors": {"amine N of C₂H₇NO": 1, "alcohol OH of C₂H₇NO": 1, "H₂O": 2, "OH": 1}, "the_ligands'_movable_protons_are_on": {"alcohol O, bound to the centre": 1}, "free_energy_above_it_with_no_outer_waters_kJ_per_mol": {"ωB97M-V": -0.6, "PBE0-D3(BJ)": -5.2, "r²SCAN-D4": -1.3, "LC-ωPBE-D3(BJ)": -6.6}}], "B3LYP-D4_harmonic_wavenumbers_cm⁻¹": "61i 51 57 72 82 86 92 98 103 114 124 136 141 182 197 218 240 243 292 308 338 346 368 387 436 441 454 457 479 522 575 867 891 989 1014 1062 1091 1172 1224 1287 1323 1392 1440 1458 1473 1575 1576 1579 1587 3040 3049 3100 3111 3478 3550 3754 3755 3757 3787 3824 3831 3831 3835", "B3LYP-D4_atoms_Å": "Mn 0.000 0.000 0.000; N 1.140 1.249 -1.515; C 2.222 1.995 -0.842; C 1.706 2.617 0.441; O 1.170 1.554 1.250; H 0.502 1.903 -1.977; H 1.529 0.666 -2.259; H 3.030 1.285 -0.606; H 2.646 2.788 -1.480; H 2.524 3.125 0.975; H 0.912 3.352 0.226; O -0.698 -1.330 -1.721; O -1.030 -0.879 1.490; O 1.853 -1.370 0.129; O -1.725 1.493 -0.276; H 0.711 1.922 2.021; H -0.849 -0.890 -2.573; H -1.517 -1.819 -1.541; H -0.576 -1.597 1.950; H 2.055 -1.832 -0.701; H 2.667 -0.888 0.348; H -1.889 1.825 -1.173; H -2.589 1.185 0.042", "forms_compared_with_outer_waters": {"about": "Each is from its own search, and as DFT left it. Their free energies are by ωB97M-V and the learned potential's vibrations, and are unsure by about 10 kJ/mol. ", "forms": [{"form": "[Mn(C₂H₇NO)(OH)(H₂O)₃]⁺", "spin": "sextet", "shape": "octahedral", "donors": {"amine N of C₂H₇NO": 1, "alcohol OH of C₂H₇NO": 1, "H₂O": 3, "OH": 1}, "the_ligands'_movable_protons_are_on": {"alcohol O, bound to the centre": 1}, "free_energy_kJ_per_mol": 0}, {"form": "[Mn(C₂H₇NO)(OH)(H₂O)₄]⁺", "spin": "sextet", "shape": "octahedral", "donors": {"amine N of C₂H₇NO": 1, "H₂O": 4, "OH": 1}, "the_ligands'_movable_protons_are_on": {"alcohol O": 1}, "free_energy_kJ_per_mol": 9}]}, "its_clusters_with_outer_waters": [{"hydrogen_bonds_given_to_the_outer_waters": 8, "hydrogen_bonds_taken_from_them": 5, "ωB97M-V_charge_on_them_e": 0.07, "B3LYP-D4_bonds_to_the_centre_Å": {"amine N of C₂H₇NO": [2.27], "alcohol OH of C₂H₇NO": [2.293], "OH": [2.097], "H₂O": [2.251, 2.274, 2.286]}, "ωB97M-V_chemical_potential_less_that_with_no_outer_waters_kJ_per_mol": -33.9}], "the_first_cluster's_B3LYP-D4_atoms_Å": "Mn 0.000 0.000 0.000; N 1.589 0.736 -1.444; C 2.517 1.656 -0.759; C 1.753 2.556 0.195; O 1.030 1.720 1.113; H 1.118 1.221 -2.214; H 2.104 -0.038 -1.866; H 3.241 1.053 -0.191; H 3.085 2.282 -1.467; H 2.450 3.207 0.747; H 1.040 3.193 -0.356; O -0.722 -1.549 -1.518; O -1.304 -0.574 1.539; O 1.463 -1.549 0.796; O -1.427 1.501 -0.881; H 0.386 2.267 1.645; H -1.021 -1.186 -2.391; H -1.528 -1.934 -1.106; H -0.845 -1.170 2.147; H 1.893 -1.995 0.035; H 2.153 -1.108 1.340; H -1.165 1.733 -1.807; H -2.344 1.122 -0.936; O -2.297 3.849 0.350; H -1.913 3.095 -0.153; H -3.139 3.473 0.683; O 2.865 0.165 2.469; H 2.193 0.798 2.126; H 2.610 -0.004 3.389; O -3.933 0.465 -0.816; H -3.737 -0.429 -0.444; H -4.251 1.023 -0.068; O -4.395 2.178 1.295; H -3.813 1.791 2.000; H -5.248 2.357 1.717; O -4.160 0.233 -3.518; H -4.195 0.346 -2.537; H -4.844 -0.421 -3.725; O -2.536 1.161 2.978; H -2.761 0.765 3.832; H -2.056 0.434 2.433; O -1.590 -0.510 -3.886; H -2.564 -0.314 -3.816; H -1.477 -1.047 -4.685; O -0.738 3.153 2.508; H -1.251 3.571 1.773; H -1.351 2.452 2.841; O 1.828 -2.684 -1.700; H 1.838 -3.650 -1.778; H 0.878 -2.431 -1.734; O -2.958 -1.924 0.073; H -2.353 -1.466 0.751; H -3.405 -2.648 0.535; O -0.539 1.954 -3.414; H -0.977 2.640 -3.939; H -0.881 1.094 -3.759; O 1.640 3.818 3.819; H 0.780 3.628 3.384; H 2.245 3.161 3.442"}], "notes_on_the_results": {"doubts": ["[Mn(C₂H₇NO)(H₂O)₄]²⁺: In a cluster with outer waters: It has an imaginary wavenumber of 130i cm⁻¹, which was counted as real, so it may not be a minimum."]}, "run_times": ["a search by a learned potential (OrbMol-v2, with a cheap continuum), with single points by B3LYP-D4 in C-PCM water in PySCF, 2 runs (3 to 30 atoms): 18 to 563 s each on 8 vCPUs (AMD EPYC).", "relaxation of the likeliest forms by B3LYP-D4 in C-PCM water, in PySCF, 3 runs (26 to 30 atoms): 149 to 929 s each on 16 vCPUs (AMD EPYC, Intel Xeon).", "a search by a learned potential (OrbMol-v2, with a cheap continuum), with single points and forces by B3LYP-D4 in C-PCM water in PySCF, 3 runs (26 to 30 atoms): 636 to 932 s each on 8 vCPUs (AMD EPYC, Intel Xeon).", "relaxation of the likeliest forms by B3LYP-D4 in C-PCM water, in PySCF (24 atoms): 320 s on 8 vCPUs (AMD EPYC).", "relaxation of the likeliest forms by B3LYP-D4 in C-PCM water, in PySCF (3 atoms): 17 s on 4 vCPUs (AMD EPYC).", "vibrations by B3LYP-D4 in C-PCM water, in PySCF (3 atoms): 5 s on 4 vCPUs (AMD EPYC).", "def2-TZVPD single points in PySCF, in four functionals in SMD water, and in ωB97M-V also in C-PCM and a vacuum, 11 runs (3 to 27 atoms): 11 to 1,291 s each on 4 vCPUs (AMD EPYC, Intel Xeon).", "vibrations by B3LYP-D4 in C-PCM water, in PySCF, 6 runs (20 to 27 atoms): 447 to 958 s each on 16 vCPUs (AMD EPYC, Intel Xeon).", "a search of outer waters by a learned potential (OrbMol-v2, with a cheap continuum), 4 runs (59 to 63 atoms): 818 to 1,368 s each on 32 vCPUs (AMD EPYC, Intel Xeon).", "relaxation with outer waters by B3LYP-D4 in C-PCM water, in PySCF, 3 runs (60 to 63 atoms): 718 to 1,455 s each on 32 vCPUs (AMD EPYC, Intel Xeon).", "def2-TZVPD single points in PySCF, in three functionals in SMD water, 4 runs (59 to 63 atoms): 1,101 to 1,659 s each on 32 vCPUs (AMD EPYC).", "vibrations with outer waters by B3LYP-D4 in C-PCM water, in PySCF, 8 runs (59 to 60 atoms): 1,543 to 2,413 s each on 32 vCPUs (AMD EPYC, Intel Xeon).", "relaxation with outer waters by B3LYP-D4 in C-PCM water, in PySCF (59 atoms): 1,434 s on 16 vCPUs (AMD EPYC)."]}